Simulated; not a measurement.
{"formula": "Cs4NpO5", "space_group": "I4/m", "property": "band gap", "method": {"name": "HSE06, without phonons or spin–orbit coupling", "program": "dft", "known_error": "We have no test on such magnets, and in our tests on four magnetic dioxides of actinides HSE06 missed the measured gap by 0.3 eV on average."}, "notes": ["Whether the gap is direct is judged in the zone of the magnetic cell, which is twice as large as the crystal's primitive cell and folds its bands.", "Spin–orbit coupling, which is left out, splits a partly filled f shell, and may change this gap markedly.", "The remaining notes are on the crystal's structure and ground state.", "A partly filled 5f shell has several states in r²SCAN, and a calculation can end in one that is up to 0.1 eV per atom above the lowest, with another gap and another ranking of the magnetic orders.", "The ground state's moments on neptunium are the spins alone, without the orbital moments that spin–orbit coupling brings. The real moments on neptunium, and their order, may be quite different, or they may vanish.", "r²SCAN puts the filled 5f levels of neptunium too high and the empty ones too low, so the real gap may be much wider than r²SCAN's, as it was by 1.5 to 2 eV in our tests of three dioxides.", "r²SCAN+rVV10 can choose the wrong magnetic order, or give one to a crystal that really has none."], "caution": "The crystal's structure or ground state is in some doubt; see the notes after the results.", "values": {"band_gap_eV": 3.47, "gap_type": "indirect", "least_direct_gap_eV": 3.73, "band_gap_with_spin_orbit_eV": null}, "structure": {"cell": {"a": 10.504, "c": 4.438}, "sites": [["Cs", "8h", 0.2289, 0.4181, 0], ["Np", "2a", 0, 0, 0], ["O", "2b", 0, 0, 0.5], ["O", "8h", 0.0921, 0.1684, 0]], "relaxed_in": "r²SCAN+rVV10", "starting_structure": "a guess, made by putting other elements into another crystal's structure, and relaxing or resizing it with learned potentials"}, "ground_state": {"method": "r²SCAN+rVV10", "program": "dft", "energy_above_hull_meV_per_atom": 0, "band_gap_eV": 1.82, "band_gap_with_spin_orbit_eV": 1.66, "magnetic_order": "antiferromagnetic"}, "notes_on_the_results": {"notes": ["HSE06 with spin–orbit coupling isn't set up here for magnets. The change that the coupling makes in r²SCAN+rVV10 would leave a gap of 3.31 eV, but what it does to this partly filled shell there needn't hold in HSE06.", "The remaining notes are on the crystal's structure and ground state.", "Only estimates put some other structures of this formula higher, so one may still be lower. They rest partly on a stored DFT result in the DFT code's r²SCAN, shifted by a fit to the scale of the DFT code's r²SCAN+rVV10, and partly on a structure that a learned potential relaxed, and DFT didn't."]}, "run_times": {"this_property": ["HSE06 single point with band energies, 2 runs (20 atoms, 18 k-points, bands at 7 k-points, spin-polarised): 14 to 40 min each on 16 vCPUs (Intel Xeon).", "PBEsol+U single point, 2 runs (20 atoms, 8 k-points, spin-polarised): 22 to 23 s each on 4 vCPUs (Intel Xeon).", "PBEsol+U search for the lowest filling of the orbitals (20 atoms, 8 k-points, spin-polarised, light settings): 33 s on 4 vCPUs (Intel Xeon).", "Together these used 14 vCPU-hours."]}}